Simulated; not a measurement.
{"formula": "LaSc2Ge4", "space_group": "Immm", "property": "optical response and colour of a metal", "method": {"name": "r²SCAN", "program": "dft", "known_error": "In our tests on 21 metals, its reflectance near 633 nm missed the measured one by 4 percentage points in the median, but by 19 to 28 in copper, TiN and AuAl₂, and in an earlier test by 38 in VN."}, "notes": ["The spectrum is that of independent particles, without local fields or spin–orbit coupling. The free electrons' damping isn't calculated, but taken as 0.1 eV. The transitions between bands are smeared by 0.1 eV, and their lifetimes, which would smooth peaks and dips, are left out.", "A reflectance is a flat surface's at normal incidence, and the colour is that of its mirror reflection in daylight. They and ε are means over polarisations. The film is free-standing and has that mean ε, and the sunlight is AM1.5G. The sphere is far smaller than the wavelength, and a value for a range is a mean over photon energy. The dip is the lowest clear local minimum from 390 to 750 nm, and its place is only rough.", "r²SCAN misplaces the f levels of La, so the transitions from or to them are unreliable.", "The lowest plasmon is taken as the first energy at which ε₁ rises through zero with an ε₂ under 2, or under 5 if that zero is sharp. The strongest peak of energy loss can lie far higher. Over 8 eV ε₁ often grazes zero, so the plasmon can be many eV wide, and another zero could have counted. Its energy hasn't been tested against measurement."], "structure": {"cell": {"a": 3.811, "b": 4.163, "c": 19.043}, "sites": [["La", "2a", 0, 0, 0], ["Sc", "4j", 0.5, 0, 0.185], ["Ge", "4i", 0, 0, 0.4183], ["Ge", "4j", 0.5, 0, 0.3305]], "relaxed_in": "r²SCAN", "starting_structure": "a calculated one from the Alexandria database"}, "values": {"unscreened_plasma_energy_of_free_electrons_eV": 2.32, "least_unscreened_plasma_energy_over_polarisations_eV": 1.98, "polarisation_of_plasmon_and_onset": "along a", "lowest_plasmon_eV": 14.74, "interband_onset_eV": null, "reflectance_percent": {"450 nm": 46, "550 nm": 42, "633 nm": 48, "650 nm": 48}, "permittivity_at_633_nm": {"ε1": 3.2, "ε2": 17}, "dip_in_reflectance": {"wavelength_nm": 530, "reflectance_percent": 42}, "interband_ε2": {"0.5 eV": 63, "0.75 eV": 49, "1 eV": 28, "1.25 eV": 18, "1.5 eV": 17, "2 eV": 16, "3 eV": 17, "5 eV": 10}, "colour_CIELAB": {"L*": 72, "a*": 4, "b*": -2, "C*": 5}, "sunlight_absorbed_by_an_opaque_piece_percent": 50, "daylight_through_a_10_nm_film_percent": 31, "width_of_hyperbolic_range_eV": 0.0, "absorption_of_a_small_sphere_in_water_um2_per_um3": {"400 to 700 nm": 12, "700 to 1350 nm": 6.5}, "mean_interband_ε2_from_800_to_2500_nm": 33}, "ground_state": {"method": "r²SCAN", "program": "dft", "energy_above_hull_meV_per_atom": 50, "magnetic_order": "none"}, "notes_on_the_results": {"notes": ["The free electrons' plasma energy is 2.32 eV (2.8 along a, 2.0 along b and 2.1 along c). The plasmon is given for light polarised along a, where the crystal conducts best. That polarisation's ε₁ first rises through zero at 0.42 eV, but with an ε₂ of 39 that is too damped to count as a plasmon. The lowest zero that is sharp, or has little loss, is the plasmon at 14.74 eV.", "Up to 8 eV, the mean ε₂ of the transitions between bands has a local peak of 17 at 3.0 eV. For light polarised along a, the ε₂ of the transitions between bands is already over 1 at 0.3 eV, the lowest energy that is looked at, so no onset is given. A clear window, in which it stays under 1 just above the plasmon, is looked for only where the plasmon lies under 5 eV.", "At 633 nm, by axis, ε is 1.9 + 18i along a, 7.0 + 12i along b and 0.83 + 21i along c. Depending on the polarisation, it reflects 50% along a, 39% along b and 54% along c, a contrast of 15 points.", "The absorption of a small sphere of it in water has no strong, clear peak between 0.5 and 5 eV, but rises to 50 μm² per μm³ by 5 eV. The sphere's plasmon needs ε₁ near −3.5 and a small ε₂.", "From 3.51 eV to 4.32 eV, ε₁ is negative for one polarisation and positive for another, and that is the widest of several such stretches. But to count as hyperbolic it has to be larger in size than ε₂ in both, and no such range is 0.05 eV wide. Within that stretch it comes nearest at 3.80 eV, where ε is −2.4 + 15i along a, 2.3 + 14i along b and −0.28 + 13i along c."]}, "run_times": {"this_property": ["r²SCAN single point with independent-particle optics (7 atoms, 432 k-points, 108-point k-mesh for the optics, 112 bands, k·p interpolation between the k-points): 89 s on 4 vCPUs (Intel Xeon)."]}}